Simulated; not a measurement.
{"formula": "GeSb2Se4", "space_group": "R3m", "property": "Mössbauer parameters", "of": {"nucleus": "121Sb"}, "method": {"name": "r²SCAN+rVV10", "program": "dft", "known_error": "In our tests its isomer shifts missed 16 measured ones by 0.5 mm/s on average, and its quadrupole couplings missed 83 measured ones of various elements, three of them Sb's, by 10% in the median."}, "notes": ["The parameters are for atoms at rest. Velocities are for the γ ray of 37.13 keV. The coupling is eQVzz, for the ground level's tabulated quadrupole moment Q of −543 mb (Stone, IAEA, INDC(NDS)-0833, 2021). A site's number counts its element's sites in the structure's order.", "The isomer shift is against InSb, from the density at the nucleus by a straight line that is fitted to the measured shifts of 16 sites. In our tests that line put InSb itself at +0.47 mm/s, and not at zero. How well it ranks similar crystals hasn't been tested.", "Spin–orbit coupling is left out, which can move the gradients at and beside Sb. In our tests it moved some heavy elements' by next to nothing, and Bi's in Bi₂Se₃ by over half.", "The remaining notes are on the crystal's structure and ground state.", "With spin–orbit coupling a gap in r²SCAN+rVV10 is usually too narrow, so it needn't be nearer the real one than the gap without."], "caution": "The crystal's structure or ground state is in some doubt; see the notes after the results.", "values": {"sites": {"Sb1": {"isomer_shift_mm_per_s": -6.95, "quadrupole_coupling_mm_per_s": 0.67, "Vzz_1e21_V_per_m2": -1.54, "asymmetry": 0, "Vzz_axis": "along c"}, "Sb2": {"isomer_shift_mm_per_s": -7.2, "quadrupole_coupling_mm_per_s": -0.12, "Vzz_1e21_V_per_m2": 0.28, "asymmetry": 0, "Vzz_axis": "along c"}}, "mean_isomer_shift_mm_per_s": -7.07}, "structure": {"cell": {"a": 3.984, "c": 39.616}, "sites": [["Ge", "3a", 0, 0, 0], ["Sb", "3a", 0, 0, 0.1416], ["Sb", "3a", 0, 0, 0.5708], ["Se", "3a", 0, 0, 0.2777], ["Se", "3a", 0, 0, 0.4358], ["Se", "3a", 0, 0, 0.6987], ["Se", "3a", 0, 0, 0.8572]], "relaxed_in": "r²SCAN+rVV10", "starting_structure": "a calculated one, made by putting other elements into a structure from the Materials Project or the Crystallography Open Database and relaxing it with the learned potential PET-OMat"}, "ground_state": {"method": "r²SCAN+rVV10", "program": "dft", "energy_above_hull_meV_per_atom": 45, "magnetic_order": "none"}, "notes_on_the_results": {"notes": ["By Löwdin's projections, Sb1's valence shell holds 1.92 s and 2.51 p electrons, of which the p orbital along the axis of Vzz holds 0.84 electrons, and the two across it 0.84 each on average; Sb2's valence shell holds 1.93 s and 2.51 p electrons, of which the p orbital along the axis of Vzz holds 0.83 electrons, and the two across it 0.84 each on average. These counts move charge from anions to cations, so they compare only between sites with like neighbours, and to about 0.03 electron. In our tests an imbalance of under 0.2 electron followed the gradient poorly. In a few test crystals an s electron was worth about −19 mm/s of shift, and a p electron +1.", "The remaining notes are on the crystal's structure and ground state.", "Another structure of this formula, one from OQMD in space group R-3m, lies 15 meV per atom below the crystal.", "In r²SCAN+rVV10, a gap as narrow as this crystal's is often half the real one, or less."]}, "run_times": {"this_property": ["r²SCAN+rVV10 single point with electric field gradients (7 atoms, 256 k-points): 24 s on 4 vCPUs (AMD EPYC).", "r²SCAN+rVV10 single point (7 atoms, 256 k-points): 24 s on 4 vCPUs (AMD EPYC).", "Together these used 3.2 vCPU-minutes."]}}